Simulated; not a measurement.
{"material": "VH₂ on GaN(000-1)", "family": "contacts to nitride semiconductors", "design": {"semiconductor": "GaN", "face": "(000-1)", "contact": "VH2"}, "name": "VH₂ on GaN(000-1)", "semiconductor": "GaN", "semiconductor_face": "(000-1)", "contact": "VH2", "contact_structure": "relaxed from COD 1538936", "contact_space_group": "Fm-3m", "spin": "none, so any magnetic order is left out", "terminating_element": null, "segregated_element": null, "method": "Periodic cells of alternating semiconductor and contact, each with two interfaces and its own orientation of the contact, which takes the strain. The learned potential PET-MAD chose each cell's endings and arrangement. Our DFT code then relaxed all but the semiconductor's middle in r²SCAN (PAW, 480 eV). A barrier joins r²SCAN's Fermi level to the bulk's HSE06 band edges through the electrostatic potential in that middle, with spin–orbit coupling in the valence edge. It is the named face's, and the interface energy is the mean of that face's and the opposite one's. The interface energy is against the bulk semiconductor and the strained contact, whose strain energy is the learned potential's, at the chemical potentials given, which are in the middle of any range that is left free, and against the pure element for any added atoms. That with no reservoir has each cell at the potentials that favour it least, of those that the two crystals allow. A relaxation has settled once its forces are under 0.12 eV/Å and the next step promises under 0.03 eV, or once they are under 0.35 eV/Å and two steps have gained under 0.03 eV.", "check_against_measurements": {"summary": "This method failed its comparison with measurements on such contacts. Against published electron barriers of 13 contacts on GaN and AlN, it was 1.16 eV off (root mean square), though studies of n-type and p-type layers differ by more than that among themselves. Within one study, the difference between two contacts was 1.00 eV off, which is worse than the 0.42 eV of predicting none. AlGaN₂, BN, most compounds and interface energies are unchecked. That comparison came before the search was made to favour stoichiometric faces, and a rerun of most of its cases was still worse than predicting none. The calculated gaps of GaN and AlN are 3.15 and 5.61 eV, against a measured 3.43 (Liu et al., MRS Proceedings) and 6.02 (Physical Review B 82, 075208, 2010). So these values are this method's, and aren't known to be a real contact's.", "properties": {}}, "notes": ["on this polar face the barrier is rough, as the potential's slope in the semiconductor's middle is followed in a straight line to the face", "every interface is clean and at 0 K; the search lets the outer 3 to 4 Å of each crystal mix, which for a reactive metal can take up most or all of the contact, as that may be only 11 Å thick", "the search is short and can miss the lowest arrangement, and the barriers have no image lowering or band bending", "the k-mesh is shifted to leave out the zone's centre, so states at a band's very edge aren't sampled; a negative barrier means that the Fermi level lies in the band, and its size is rough", "VASP supplied the band edges' small steps from the k-mesh to the true extrema, and the spin–orbit shift", "in choosing the cells, any more or less N than a stoichiometric face has was priced at whichever end of the semiconductor's range of chemical potentials favours it least", "the search could add or remove outer atoms, so the element that meets the contact needn't be the one that usually ends this face"], "caution": "Some of these results are doubtful; see the notes after them.", "electron_barrier_eV": 0.2, "hole_barrier_eV": 2.96, "hse06_band_gap_eV": 3.15, "interface_energy_J_per_m2": 1.33, "interface_energy_with_no_reservoir_J_per_m2": 1.88, "values_are": "means over the cells", "cells_without_a_result": 0, "barrier_standard_error_eV": 0.91, "barrier_standard_error_is": "from these cells' scatter", "chemical_potentials_against_the_elements_eV": {"Ga": -0.65, "N": -0.65, "V": -0.35, "H": -0.18}, "cells": [{"contact_face": "(111)", "contact_strains_percent": [-5.0, -5.0], "area_angstrom2": 61.6, "formula": "H89Ga56N63V46", "electron_barrier_eV": -0.71, "hole_barrier_eV": 3.87, "interface_energy_J_per_m2": 0.72, "rough_electron_barrier_at_the_opposite_face_eV": 0.64, "k_mesh": [4, 4, 1], "largest_force_eV_per_angstrom": 0.068, "relaxation_settled": true, "thickest_mixed_layer_angstrom": 0.3, "contact_atoms": 135, "contact_atoms_over_3.6_angstrom_from_the_semiconductors": 90, "structure_from_the_learned_potential": {"lattice_angstrom": [[6.377, 5.523, 0.0], [-7.971, 2.761, 0.0], [0.078, 0.888, 35.934]], "species": ["H", "H", "H", "H", "H", "H", "H", "H", "H", "V", "V", "V", "V", "V", "V", "V", "V", "V", "H", "H", "H", "H", "H", "H", "H", "H", "H", "H", "H", "H", "H", "H", "H", "H", "H", "V", "V", "V", "V", "V", "V", "V", "V", "V", "N", "N", "N", "N", "N", "N", "N", "V", "Ga", "Ga", "Ga", "Ga", "N", "N", "N", "N", "Ga", "N", "N", "N", "Ga", "Ga", "Ga", "Ga", "Ga", "Ga", "Ga", "Ga", "Ga", "N", "N", "N", "N", "N", "N", "N", "Ga", "Ga", "Ga", "Ga", "Ga", "Ga", "Ga", "N", "N", "N", "N", "N", "N", "N", "Ga", "Ga", "Ga", "Ga", "Ga", "Ga", "Ga", "N", "N", "N", "N", "N", "N", "N", "Ga", "Ga", "Ga", "Ga", "Ga", "Ga", "Ga", "N", "N", "N", "N", "N", "N", "N", "Ga", "Ga", "Ga", "Ga", "Ga", "Ga", "Ga", "N", "N", "N", "N", "N", "N", "N", "Ga", "Ga", "Ga", "Ga", "Ga", "Ga", "Ga", "N", "N", "N", "N", "N", "N", "N", "Ga", "Ga", "Ga", "Ga", "Ga", "Ga", "Ga", "N", "N", "N", "N", "N", "N", "N", "H", "H", "H", "H", "H", "H", "H", "H", "H", "H", "H", "H", "H", "H", "H", "H", "H", "H", "V", "V", "V", "V", "V", "V", "V", "V", "V", "H", "H", "H", "H", "H", "H", "H", "H", "H", "H", "H", "H", "H", "H", "H", "H", "H", "H", "V", "V", "V", "V", "V", "V", "V", "V", "V", "H", "H", "H", "H", "H", "H", "H", "H", "H", "H", "H", "H", "H", "H", "H", "H", "H", "H", "V", "V", "V", "V", "V", "V", "V", "V", "V", "H", "H", "H", "H", "H", "H", "H", "H", "H"], "cartesian_positions_angstrom": [[1.49, 3.114, -14.558], [-3.802, 4.945, -14.55], [3.657, 4.981, -14.538], [-1.14, 4.046, -14.53], [0.956, 5.926, -14.511], [-1.659, 6.86, -14.509], [-3.282, 2.173, -14.481], [-5.964, 3.043, -14.484], [-0.615, 1.241, -14.491], [2.032, 4.685, -13.898], [-5.426, 4.602, -13.901], [-3.244, 6.501, -13.86], [-0.642, 5.616, -13.837], [-0.095, 2.788, -13.82], [-2.736, 3.722, -13.832], [-2.2, 0.968, -13.755], [-4.865, 1.884, -13.706], [-7.535, 2.82, -13.685], [3.091, 3.407, -13.382], [0.424, 4.343, -13.274], [-2.226, 5.26, -13.108], [-4.341, 3.437, -13.069], [2.589, 6.158, -13.045], [0.954, 1.622, -13.027], [-1.63, 2.517, -13.042], [5.21, 5.235, -12.997], [-0.083, 7.114, -12.947], [2.0, 4.683, -12.121], [-2.723, 3.636, -12.114], [-5.435, 4.562, -12.062], [-2.168, 1.013, -12.037], [-3.192, 6.448, -12.028], [-0.725, 5.662, -12.009], [-4.74, 1.856, -11.843], [-7.61, 2.835, -11.825], [3.092, 3.381, -11.63], [0.317, 4.354, -11.515], [0.962, 1.705, -11.213], [-1.664, 2.528, -11.16], [-2.255, 5.207, -11.147], [-4.347, 3.459, -11.162], [2.73, 6.05, -11.023], [-0.047, 7.096, -11.041], [5.094, 5.172, -10.986], [-0.037, 2.984, -10.111], [1.071, 5.766, -10.038], [-5.967, 3.256, -10.1], [3.524, 4.301, -10.009], [-1.703, 6.659, -10.052], [-2.881, 3.834, -10.017], [-2.087, 1.11, -9.943], [1.668, 3.906, -9.786], [-6.331, 3.619, -8.211], [-1.592, 6.468, -8.138], [-1.647, 0.939, -8.089], [-3.176, 3.662, -8.121], [1.656, 2.757, -7.64], [0.0, 0.039, -7.52], [-0.06, 5.486, -7.449], [-4.762, 2.7, -7.517], [1.535, 6.37, -8.103], [-3.134, 5.497, -7.448], [3.154, 5.552, -7.387], [-1.632, 2.74, -7.401], [-0.109, 3.62, -8.026], [3.365, 3.754, -7.97], [-4.778, 2.748, -5.529], [-3.168, 5.516, -5.478], [-1.603, 2.753, -5.459], [-0.017, 5.519, -5.485], [0.004, 0.014, -5.534], [1.61, 2.76, -5.536], [3.176, 5.537, -5.448], [-6.368, 3.688, -4.92], [3.19, 3.674, -4.896], [-3.199, 3.676, -4.878], [-1.594, 6.46, -4.881], [-1.587, 0.912, -4.872], [0.016, 3.669, -4.899], [1.574, 6.445, -4.872], [-6.377, 3.682, -2.917], [3.188, 3.682, -2.917], [-3.188, 3.682, -2.917], [-1.594, 6.443, -2.917], [-1.594, 0.92, -2.917], [0.0, 3.682, -2.917], [1.594, 6.443, -2.917], [-4.783, 2.761, -2.277], [-3.188, 5.522, -2.277], [-1.594, 2.761, -2.277], [0.0, 5.522, -2.277], [0.0, 0.0, -2.277], [1.594, 2.761, -2.277], [3.188, 5.522, -2.277], [-4.783, 2.761, -0.32], [-3.188, 5.522, -0.32], [-1.594, 2.761, -0.32], [0.0, 5.522, -0.32], [0.0, 0.0, -0.32], [1.594, 2.761, -0.32], [3.188, 5.522, -0.32], [-6.377, 3.682, 0.32], [3.188, 3.682, 0.32], [-3.188, 3.682, 0.32], [-1.594, 6.443, 0.32], [-1.594, 0.92, 0.32], [0.0, 3.682, 0.32], [1.594, 6.443, 0.32], [-6.377, 3.682, 2.277], [3.188, 3.682, 2.277], [-3.188, 3.682, 2.277], [-1.594, 6.443, 2.277], [-1.594, 0.92, 2.277], [0.0, 3.682, 2.277], [1.594, 6.443, 2.277], [-4.783, 2.761, 2.917], [-3.188, 5.522, 2.917], [-1.594, 2.761, 2.917], [0.0, 5.522, 2.917], [0.0, 0.0, 2.917], [1.594, 2.761, 2.917], [3.188, 5.522, 2.917], [-4.782, 2.764, 4.857], [-3.188, 5.525, 4.857], [-1.594, 2.765, 4.857], [0.001, 5.526, 4.857], [0.001, 0.003, 4.857], [1.595, 2.764, 4.857], [3.189, 5.526, 4.857], [-6.377, 3.684, 5.517], [3.188, 3.684, 5.515], [-3.189, 3.684, 5.517], [-1.594, 6.445, 5.515], [-1.594, 0.923, 5.515], [-0.0, 3.684, 5.515], [1.594, 6.446, 5.517], [-1.594, 0.924, 7.443], [-0.0, 3.686, 7.443], [-1.595, 6.447, 7.443], [3.188, 3.686, 7.443], [1.594, 6.45, 7.447], [-3.192, 3.685, 7.447], [-6.375, 3.684, 7.447], [-3.189, 5.526, 8.12], [3.188, 5.526, 8.12], [-0.001, 0.004, 8.12], [-0.001, 5.526, 8.12], [1.593, 2.765, 8.12], [-1.595, 2.765, 8.12], [-4.783, 2.765, 8.13], [-0.001, 5.53, 10.042], [-1.597, 2.766, 10.042], [1.594, 2.766, 10.042], [-3.188, 5.532, 10.044], [6.372, 5.528, 10.044], [3.19, 5.526, 10.044], [-4.784, 2.767, 10.063], [-1.597, 0.93, 10.668], [-0.001, 3.687, 10.666], [3.184, 3.684, 10.668], [-1.591, 6.447, 10.668], [-6.387, 3.691, 10.668], [1.594, 6.439, 10.668], [-3.182, 3.693, 10.669], [-1.598, 0.891, 11.693], [3.217, 3.702, 11.693], [-1.623, 6.466, 11.693], [-0.001, 3.687, 11.691], [1.584, 6.469, 11.693], [-6.354, 3.682, 11.693], [-3.203, 3.669, 11.694], [4.773, 4.599, 12.734], [-4.793, 2.76, 12.744], [3.653, 5.915, 13.663], [-1.066, 4.918, 13.68], [-0.54, 2.17, 13.68], [-3.761, 5.759, 13.676], [1.579, 3.996, 13.684], [-1.515, 7.698, 13.672], [-5.921, 4.075, 13.678], [1.029, 6.672, 13.688], [-3.105, 3.106, 13.689], [4.769, 4.618, 14.338], [-4.796, 2.779, 14.358], [-0.012, 3.695, 14.587], [-2.121, 1.859, 14.589], [0.511, 0.945, 14.586], [2.634, 2.782, 14.593], [-0.544, 6.44, 14.589], [2.118, 5.519, 14.592], [-2.65, 4.623, 14.594], [-2.175, 6.2, 15.222], [-1.094, 0.573, 15.219], [3.236, 4.316, 15.225], [-3.759, 1.582, 15.22], [-4.275, 4.271, 15.226], [-6.348, 2.476, 15.22], [1.04, 2.477, 15.27], [-1.594, 3.393, 15.274], [0.521, 5.218, 15.27], [-0.012, 3.704, 16.386], [-2.666, 4.623, 16.376], [-2.135, 1.869, 16.37], [2.644, 2.783, 16.375], [-4.793, 2.786, 16.382], [2.114, 5.545, 16.372], [0.521, 0.946, 16.368], [-0.539, 6.464, 16.369], [4.772, 4.625, 16.388], [-1.607, 3.399, 17.1], [-4.266, 4.312, 17.078], [-3.735, 1.567, 17.068], [1.05, 2.477, 17.092], [-6.382, 2.482, 17.066], [0.519, 5.242, 17.091], [-1.075, 0.635, 17.069], [-2.139, 6.167, 17.074], [3.183, 4.323, 17.076], [1.583, 4.011, 17.772], [-1.074, 4.933, 17.78], [-0.543, 2.169, 17.787], [-3.731, 5.849, 17.77], [-3.199, 3.09, 17.795], [3.707, 5.857, 17.77], [-5.858, 4.012, 17.791], [1.052, 6.773, 17.779], [-1.602, 7.694, 17.776], [-1.61, 3.389, 18.913], [-4.266, 4.306, 18.907], [-3.731, 1.561, 18.899], [1.055, 2.466, 18.905], [-6.387, 2.48, 18.894], [0.52, 5.249, 18.901], [-1.069, 0.636, 18.891], [-2.13, 6.163, 18.895], [3.178, 4.318, 18.894], [-3.203, 3.085, 19.629], [-5.862, 3.999, 19.621], [1.049, 6.787, 19.595], [-0.541, 2.159, 19.602], [-1.599, 7.703, 19.593], [-1.076, 4.934, 19.586], [3.712, 5.86, 19.58], [-3.727, 5.848, 19.576], [1.579, 4.012, 19.57], [-0.01, 3.705, 20.274], [-2.665, 4.626, 20.269], [-2.132, 1.855, 20.308], [2.647, 2.788, 20.244], [-4.794, 2.78, 20.35], [2.115, 5.542, 20.241], [0.518, 0.942, 20.349], [-0.542, 6.465, 20.282], [4.769, 4.622, 20.261]]}, "structure_relaxed_in_r2scan": {"lattice_angstrom": [[6.377, 5.523, 0.0], [-7.971, 2.761, 0.0], [0.054, 0.885, 35.943]], "species": ["H", "H", "H", "H", "H", "H", "H", "H", "H", "V", "V", "V", "V", "V", "V", "V", "V", "V", "H", "H", "H", "H", "H", "H", "H", "H", "H", "H", "H", "H", "H", "H", "H", "H", "H", "V", "V", "V", "V", "V", "V", "V", "V", "V", "N", "N", "N", "N", "N", "N", "N", "V", "Ga", "Ga", "Ga", "Ga", "N", "N", "N", "N", "Ga", "N", "N", "N", "Ga", "Ga", "Ga", "Ga", "Ga", "Ga", "Ga", "Ga", "Ga", "N", "N", "N", "N", "N", "N", "N", "Ga", "Ga", "Ga", "Ga", "Ga", "Ga", "Ga", "N", "N", "N", "N", "N", "N", "N", "Ga", "Ga", "Ga", "Ga", "Ga", "Ga", "Ga", "N", "N", "N", "N", "N", "N", "N", "Ga", "Ga", "Ga", "Ga", "Ga", "Ga", "Ga", "N", "N", "N", "N", "N", "N", "N", "Ga", "Ga", "Ga", "Ga", "Ga", "Ga", "Ga", "N", "N", "N", "N", "N", "N", "N", "Ga", "Ga", "Ga", "Ga", "Ga", "Ga", "Ga", "N", "N", "N", "N", "N", "N", "N", "Ga", "Ga", "Ga", "Ga", "Ga", "Ga", "Ga", "N", "N", "N", "N", "N", "N", "N", "H", "H", "H", "H", "H", "H", "H", "H", "H", "H", "H", "H", "H", "H", "H", "H", "H", "H", "V", "V", "V", "V", "V", "V", "V", "V", "V", "H", "H", "H", "H", "H", "H", "H", "H", "H", "H", "H", "H", "H", "H", "H", "H", "H", "H", "V", "V", "V", "V", "V", "V", "V", "V", "V", "H", "H", "H", "H", "H", "H", "H", "H", "H", "H", "H", "H", "H", "H", "H", "H", "H", "H", "V", "V", "V", "V", "V", "V", "V", "V", "V", "H", "H", "H", "H", "H", "H", "H", "H", "H"], "cartesian_positions_angstrom": [[1.507, 3.127, -14.585], [-3.794, 4.936, -14.566], [3.659, 4.992, -14.557], [-1.143, 4.047, -14.558], [0.959, 5.923, -14.526], [-1.66, 6.854, -14.528], [-3.271, 2.176, -14.505], [-5.952, 3.054, -14.503], [-0.603, 1.253, -14.526], [2.041, 4.694, -13.891], [-5.421, 4.609, -13.928], [-3.248, 6.506, -13.885], [-0.64, 5.621, -13.845], [-0.08, 2.793, -13.865], [-2.734, 3.711, -13.83], [-2.184, 0.975, -13.778], [-4.863, 1.884, -13.748], [-7.526, 2.818, -13.729], [3.1, 3.412, -13.391], [0.419, 4.35, -13.268], [-2.226, 5.262, -13.111], [-4.349, 3.429, -13.084], [2.612, 6.188, -13.028], [0.944, 1.617, -13.061], [-1.605, 2.522, -13.022], [5.223, 5.245, -13.01], [-0.081, 7.123, -12.979], [2.02, 4.7, -12.124], [-2.729, 3.615, -12.089], [-5.44, 4.618, -12.098], [-2.127, 1.044, -12.033], [-3.189, 6.45, -12.036], [-0.744, 5.656, -11.995], [-4.709, 1.865, -11.814], [-7.624, 2.878, -11.801], [3.117, 3.428, -11.651], [0.362, 4.416, -11.523], [0.992, 1.755, -11.258], [-1.652, 2.56, -11.142], [-2.284, 5.191, -11.143], [-4.391, 3.513, -11.206], [2.748, 6.051, -11.052], [-0.046, 7.123, -11.119], [5.093, 5.168, -10.986], [-0.04, 3.032, -10.1], [1.082, 5.794, -10.039], [-5.98, 3.272, -10.09], [3.532, 4.286, -9.979], [-1.697, 6.654, -10.056], [-2.915, 3.813, -9.999], [-2.09, 1.125, -9.94], [1.67, 3.933, -9.782], [-6.336, 3.615, -8.225], [-1.595, 6.457, -8.157], [-1.66, 0.928, -8.104], [-3.179, 3.652, -8.124], [1.655, 2.75, -7.595], [-0.01, 0.028, -7.507], [-0.069, 5.482, -7.432], [-4.766, 2.692, -7.496], [1.525, 6.362, -8.125], [-3.132, 5.486, -7.423], [3.149, 5.539, -7.376], [-1.629, 2.73, -7.392], [-0.112, 3.614, -8.067], [3.38, 3.744, -8.002], [-4.783, 2.742, -5.539], [-3.172, 5.512, -5.485], [-1.601, 2.748, -5.473], [-0.023, 5.515, -5.499], [0.001, 0.008, -5.548], [1.608, 2.752, -5.567], [3.172, 5.53, -5.462], [-6.372, 3.683, -4.892], [3.186, 3.669, -4.87], [-3.198, 3.671, -4.855], [-1.598, 6.457, -4.854], [-1.59, 0.909, -4.85], [0.014, 3.666, -4.874], [1.571, 6.44, -4.85], [-6.377, 3.682, -2.917], [3.188, 3.682, -2.917], [-3.188, 3.682, -2.917], [-1.594, 6.443, -2.917], [-1.594, 0.92, -2.917], [0.0, 3.682, -2.917], [1.594, 6.443, -2.917], [-4.783, 2.761, -2.277], [-3.188, 5.522, -2.277], [-1.594, 2.761, -2.277], [0.0, 5.522, -2.277], [0.0, 0.0, -2.277], [1.594, 2.761, -2.277], [3.188, 5.522, -2.277], [-4.783, 2.761, -0.32], [-3.188, 5.522, -0.32], [-1.594, 2.761, -0.32], [0.0, 5.522, -0.32], [0.0, 0.0, -0.32], [1.594, 2.761, -0.32], [3.188, 5.522, -0.32], [-6.377, 3.682, 0.32], [3.188, 3.682, 0.32], [-3.188, 3.682, 0.32], [-1.594, 6.443, 0.32], [-1.594, 0.92, 0.32], [0.0, 3.682, 0.32], [1.594, 6.443, 0.32], [-6.377, 3.682, 2.277], [3.188, 3.682, 2.277], [-3.188, 3.682, 2.277], [-1.594, 6.443, 2.277], [-1.594, 0.92, 2.277], [0.0, 3.682, 2.277], [1.594, 6.443, 2.277], [-4.783, 2.761, 2.917], [-3.188, 5.522, 2.917], [-1.594, 2.761, 2.917], [0.0, 5.522, 2.917], [0.0, 0.0, 2.917], [1.594, 2.761, 2.917], [3.188, 5.522, 2.917], [-4.783, 2.762, 4.865], [-3.189, 5.522, 4.864], [-1.595, 2.762, 4.864], [0.0, 5.524, 4.864], [0.001, 0.001, 4.864], [1.594, 2.761, 4.864], [3.187, 5.524, 4.865], [-6.376, 3.683, 5.521], [3.188, 3.682, 5.517], [-3.189, 3.682, 5.521], [-1.594, 6.444, 5.517], [-1.594, 0.922, 5.517], [-0.0, 3.683, 5.518], [1.593, 6.444, 5.521], [-1.594, 0.923, 7.459], [-0.0, 3.684, 7.461], [-1.594, 6.444, 7.459], [3.187, 3.684, 7.459], [1.594, 6.45, 7.467], [-3.193, 3.681, 7.466], [-6.373, 3.682, 7.467], [-3.189, 5.526, 8.119], [3.189, 5.525, 8.119], [-0.001, 0.001, 8.119], [-0.0, 5.524, 8.125], [1.593, 2.764, 8.125], [-1.594, 2.764, 8.124], [-4.783, 2.764, 8.138], [0.002, 5.525, 10.067], [-1.595, 2.766, 10.066], [1.592, 2.762, 10.067], [-3.188, 5.532, 10.059], [6.37, 5.523, 10.06], [3.193, 5.521, 10.06], [-4.783, 2.764, 10.101], [-1.597, 0.93, 10.651], [-0.0, 3.685, 10.666], [3.184, 3.68, 10.651], [-1.589, 6.444, 10.652], [-6.393, 3.687, 10.651], [1.599, 6.431, 10.652], [-3.179, 3.697, 10.65], [-1.592, 0.866, 11.679], [3.236, 3.716, 11.68], [-1.646, 6.472, 11.68], [-0.0, 3.684, 11.694], [1.601, 6.477, 11.681], [-6.352, 3.662, 11.68], [-3.22, 3.674, 11.679], [4.782, 4.618, 12.631], [-4.788, 2.776, 12.621], [3.654, 5.924, 13.626], [-1.063, 4.922, 13.652], [-0.532, 2.175, 13.656], [-3.754, 5.754, 13.626], [1.584, 4.006, 13.654], [-1.502, 7.712, 13.626], [-5.912, 4.087, 13.648], [1.026, 6.672, 13.649], [-3.088, 3.105, 13.643], [4.779, 4.62, 14.283], [-4.777, 2.78, 14.292], [-0.004, 3.704, 14.581], [-2.117, 1.862, 14.584], [0.523, 0.95, 14.584], [2.646, 2.788, 14.583], [-0.545, 6.452, 14.582], [2.117, 5.531, 14.582], [-2.651, 4.62, 14.583], [-2.175, 6.201, 15.186], [-1.087, 0.574, 15.188], [3.246, 4.327, 15.185], [-3.754, 1.592, 15.182], [-4.27, 4.266, 15.184], [-6.328, 2.484, 15.175], [1.056, 2.48, 15.249], [-1.593, 3.395, 15.25], [0.524, 5.234, 15.245], [-0.009, 3.7, 16.375], [-2.668, 4.624, 16.36], [-2.133, 1.859, 16.362], [2.648, 2.778, 16.362], [-4.789, 2.782, 16.328], [2.117, 5.545, 16.358], [0.519, 0.937, 16.36], [-0.545, 6.469, 16.357], [4.774, 4.625, 16.346], [-1.605, 3.397, 17.083], [-4.261, 4.305, 17.06], [-3.733, 1.561, 17.054], [1.05, 2.469, 17.083], [-6.381, 2.479, 17.05], [0.517, 5.24, 17.076], [-1.074, 0.626, 17.07], [-2.142, 6.165, 17.063], [3.18, 4.316, 17.062], [1.581, 4.009, 17.747], [-1.081, 4.937, 17.751], [-0.549, 2.164, 17.766], [-3.738, 5.841, 17.749], [-3.2, 3.085, 17.77], [3.699, 5.855, 17.75], [-5.855, 4.006, 17.775], [1.049, 6.773, 17.765], [-1.598, 7.689, 17.762], [-1.619, 3.387, 18.89], [-4.275, 4.301, 18.889], [-3.742, 1.557, 18.884], [1.048, 2.454, 18.891], [-6.4, 2.472, 18.89], [0.511, 5.25, 18.882], [-1.077, 0.637, 18.883], [-2.143, 6.163, 18.874], [3.167, 4.313, 18.872], [-3.206, 3.081, 19.607], [-5.869, 3.994, 19.622], [1.04, 6.775, 19.603], [-0.553, 2.163, 19.581], [-1.615, 7.695, 19.593], [-1.089, 4.931, 19.549], [3.698, 5.857, 19.566], [-3.741, 5.838, 19.564], [1.567, 4.004, 19.547], [-0.028, 3.708, 20.262], [-2.674, 4.618, 20.277], [-2.14, 1.86, 20.301], [2.633, 2.784, 20.24], [-4.8, 2.778, 20.336], [2.104, 5.534, 20.25], [0.504, 0.942, 20.332], [-0.559, 6.459, 20.281], [4.748, 4.618, 20.259]]}}, {"contact_face": "(311)", "contact_strains_percent": [0.6, -3.7], "area_angstrom2": 70.4, "formula": "H97Ga64N69V50", "electron_barrier_eV": 1.11, "hole_barrier_eV": 2.04, "interface_energy_J_per_m2": 1.95, "rough_electron_barrier_at_the_opposite_face_eV": 0.4, "k_mesh": [4, 2, 1], "largest_force_eV_per_angstrom": 0.162, "relaxation_settled": true, "thickest_mixed_layer_angstrom": 0.3, "contact_atoms": 147, "contact_atoms_over_3.6_angstrom_from_the_semiconductors": 92, "structure_from_the_learned_potential": {"lattice_angstrom": [[-3.188, 5.523, 0.0], [-7.971, -8.284, 0.0], [0.041, 2.843, 35.13]], "species": ["H", "H", "H", "H", "H", "V", "V", "V", "V", "V", "H", "H", "H", "H", "H", "H", "H", "H", "H", "H", "V", "V", "V", "V", "V", "H", "H", "H", "H", "H", "H", "H", "H", "H", "H", "V", "V", "V", "V", "V", "H", "H", "H", "H", "H", "V", "N", "N", "N", "N", "N", "N", "Ga", "Ga", "Ga", "Ga", "Ga", "N", "Ga", "N", "Ga", "Ga", "N", "N", "N", "N", "N", "Ga", "Ga", "Ga", "Ga", "Ga", "Ga", "Ga", "Ga", "N", "N", "N", "N", "N", "N", "N", "N", "Ga", "Ga", "Ga", "Ga", "Ga", "Ga", "Ga", "Ga", "N", "N", "N", "N", "N", "N", "N", "N", "Ga", "Ga", "Ga", "Ga", "Ga", "Ga", "Ga", "Ga", "N", "N", "N", "N", "N", "N", "N", "N", "Ga", "Ga", "Ga", "Ga", "Ga", "Ga", "Ga", "Ga", "N", "N", "N", "N", "N", "N", "N", "N", "Ga", "Ga", "Ga", "Ga", "Ga", "Ga", "Ga", "Ga", "N", "N", "N", "N", "N", "N", "N", "N", "Ga", "Ga", "Ga", "Ga", "Ga", "Ga", "Ga", "Ga", "N", "N", "N", "N", "N", "N", "N", "N", "Ga", "Ga", "Ga", "Ga", "Ga", "Ga", "Ga", "Ga", "N", "N", "N", "N", "N", "N", "N", "N", "H", "H", "V", "H", "V", "V", "H", "H", "V", "V", "V", "H", "H", "H", "H", "H", "H", "H", "H", "H", "V", "H", "V", "H", "V", "H", "H", "H", "H", "H", "H", "V", "V", "V", "V", "V", "H", "H", "H", "H", "H", "H", "H", "H", "H", "V", "V", "V", "V", "V", "H", "H", "H", "H", "H", "H", "H", "H", "H", "H", "V", "V", "V", "V", "V", "H", "H", "H", "H", "H", "H", "H", "H", "H", "H", "H", "V", "V", "V", "V", "V", "H", "H", "H", "H", "H", "H", "H", "H", "H", "H", "V", "V", "V", "V", "V", "H", "H", "H", "H", "H"], "cartesian_positions_angstrom": [[-4.764, -4.176, -14.095], [-3.807, -1.415, -14.088], [-2.849, 1.349, -14.043], [-9.864, -4.184, -14.037], [-8.915, -1.419, -14.033], [-6.276, 0.855, -13.75], [-7.226, -1.926, -13.74], [-2.13, -1.914, -13.728], [-1.159, 0.842, -13.718], [-8.175, -4.691, -13.71], [-5.54, -2.399, -13.466], [-4.588, 0.392, -13.441], [-3.633, 3.116, -13.426], [-6.49, -5.201, -13.42], [-7.44, -7.941, -13.405], [-6.386, -0.653, -12.781], [-5.428, 2.104, -12.752], [-7.319, -3.424, -12.734], [-1.275, -0.684, -12.722], [-8.23, -6.2, -12.726], [-5.611, -3.916, -12.489], [-4.691, -1.135, -12.502], [-3.72, 1.626, -12.419], [-2.766, 4.345, -12.413], [-6.518, -6.702, -12.4], [-7.112, 1.112, -12.258], [-3.021, -1.714, -12.261], [-2.034, 1.096, -12.211], [-9.022, -4.422, -12.199], [-8.025, -1.644, -12.175], [-4.782, -2.641, -11.55], [-5.673, -5.411, -11.503], [-3.796, 0.122, -11.483], [-2.8, 2.844, -11.428], [-9.704, -2.744, -11.533], [-2.158, -0.513, -11.122], [-8.96, -5.926, -11.067], [-3.067, -3.205, -11.061], [-7.093, -0.385, -11.064], [-7.94, -3.109, -10.989], [-5.399, -0.816, -10.97], [-4.557, 1.832, -10.911], [-6.292, -3.714, -10.925], [-3.279, 3.958, -9.725], [-7.246, -6.511, -10.756], [-7.708, -8.158, -10.27], [-1.463, 0.861, -9.965], [-2.742, -1.769, -9.975], [-6.884, 1.039, -9.908], [-8.355, -4.58, -9.982], [-7.185, -1.816, -9.932], [-11.166, -2.729, -7.44], [-4.687, -4.592, -8.184], [-3.177, -1.827, -8.119], [-7.991, -4.616, -8.087], [-6.445, -1.879, -8.12], [-1.613, 0.949, -8.045], [-6.317, -5.505, -7.598], [-9.513, -1.862, -8.164], [-4.792, -2.75, -7.571], [-3.178, 3.72, -8.086], [-4.824, 0.92, -7.858], [-4.775, 2.767, -7.467], [-3.207, 0.006, -7.484], [-6.372, -0.057, -7.423], [-9.59, -5.516, -7.437], [-7.988, -2.8, -7.409], [-7.977, -2.776, -5.479], [-6.391, -0.025, -5.463], [-4.777, 2.777, -5.474], [-6.36, -5.521, -5.555], [-4.791, -2.763, -5.549], [-3.184, -0.004, -5.478], [-9.568, -5.517, -5.485], [0.011, 0.018, -5.48], [-9.557, -1.825, -4.883], [-4.785, -4.596, -4.903], [-3.2, -1.847, -4.9], [-7.957, -4.623, -4.889], [-6.371, -1.86, -4.878], [-4.787, 0.921, -4.893], [-3.189, 3.692, -4.876], [-1.6, 0.92, -4.881], [-9.565, -1.841, -2.917], [-4.783, -4.602, -2.917], [-3.188, -1.841, -2.917], [-7.971, -4.602, -2.917], [-6.377, -1.841, -2.917], [-4.783, 0.92, -2.917], [-3.188, 3.682, -2.917], [-1.594, 0.92, -2.917], [-7.971, -2.761, -2.277], [-6.377, 0.0, -2.277], [-4.783, 2.761, -2.277], [-6.377, -5.522, -2.277], [-4.783, -2.761, -2.277], [-3.188, 0.0, -2.277], [-9.565, -5.522, -2.277], [0.0, 0.0, -2.277], [-7.971, -2.761, -0.32], [-6.377, 0.0, -0.32], [-4.783, 2.761, -0.32], [-6.377, -5.522, -0.32], [-4.783, -2.761, -0.32], [-3.188, 0.0, -0.32], [-9.565, -5.522, -0.32], [0.0, 0.0, -0.32], [-9.565, -1.841, 0.32], [-4.783, -4.602, 0.32], [-3.188, -1.841, 0.32], [-7.971, -4.602, 0.32], [-6.377, -1.841, 0.32], [-4.783, 0.92, 0.32], [-3.188, 3.682, 0.32], [-1.594, 0.92, 0.32], [-9.565, -1.841, 2.277], [-4.783, -4.602, 2.277], [-3.188, -1.841, 2.277], [-7.971, -4.602, 2.277], [-6.377, -1.841, 2.277], [-4.783, 0.92, 2.277], [-3.188, 3.682, 2.277], [-1.594, 0.92, 2.277], [-7.971, -2.761, 2.917], [-6.377, 0.0, 2.917], [-4.783, 2.761, 2.917], [-6.377, -5.522, 2.917], [-4.783, -2.761, 2.917], [-3.188, 0.0, 2.917], [-9.565, -5.522, 2.917], [0.0, 0.0, 2.917], [-7.97, -2.749, 4.863], [-6.376, 0.007, 4.866], [-4.784, 2.761, 4.856], [-6.376, -5.518, 4.858], [-4.78, -2.76, 4.872], [-3.194, -0.005, 4.864], [-9.563, -5.522, 4.863], [0.006, 0.002, 4.857], [-9.568, -1.831, 5.52], [-4.786, -4.605, 5.523], [-3.18, -1.845, 5.527], [-7.966, -4.592, 5.499], [-6.375, -1.832, 5.516], [-4.783, 0.927, 5.524], [-3.195, 3.682, 5.496], [-1.595, 0.91, 5.491], [-1.596, 0.887, 7.419], [-3.203, 3.677, 7.428], [-7.959, -4.577, 7.435], [-6.375, -1.821, 7.458], [-4.799, -4.611, 7.467], [-9.572, -1.816, 7.468], [-4.779, 0.942, 7.47], [-3.163, -1.853, 7.477], [-1.593, 2.744, 7.982], [-4.78, -2.762, 8.074], [-7.974, -2.737, 8.103], [-3.184, 5.51, 8.093], [-6.374, 0.02, 8.126], [-3.2, -0.006, 8.106], [-6.401, -5.502, 8.161], [-4.755, 2.765, 8.191], [-1.588, 2.719, 9.862], [-4.76, -2.783, 9.989], [-7.983, -2.746, 10.046], [-11.128, -2.818, 10.028], [-6.374, 0.03, 10.057], [-3.232, -0.023, 10.044], [-6.476, -5.457, 10.141], [-4.677, 2.775, 10.194], [-1.597, 0.884, 10.504], [-6.352, -1.84, 10.626], [-8.135, -4.564, 10.674], [-9.586, -1.807, 10.717], [-4.808, -4.602, 10.697], [-3.17, -1.858, 10.673], [-3.021, 3.67, 10.76], [-4.763, 0.909, 10.82], [-1.599, 0.964, 11.519], [-4.786, -2.836, 12.134], [-9.559, -4.388, 12.305], [-8.26, -7.665, 12.737], [-5.981, -1.689, 12.521], [-9.569, -1.996, 12.632], [-7.619, -2.404, 12.672], [-1.646, -1.856, 12.611], [-3.423, -1.894, 12.61], [-4.54, -4.442, 12.654], [-5.196, 0.599, 12.751], [-7.986, -4.94, 12.98], [-6.327, 1.966, 13.198], [-6.67, -0.208, 13.14], [-8.603, -0.399, 13.242], [-1.978, 2.409, 13.314], [-2.814, -0.361, 13.326], [-9.004, -3.29, 13.644], [-4.631, -1.354, 13.858], [-2.674, 4.141, 13.938], [-8.361, -6.404, 13.939], [-3.818, 1.416, 13.873], [-7.269, -3.521, 13.941], [-5.557, -4.086, 14.096], [-1.097, -0.77, 13.832], [-6.73, -6.93, 14.287], [-1.693, 0.713, 14.532], [-6.407, -2.125, 14.574], [-5.404, 0.459, 14.655], [-4.596, 3.226, 14.662], [-7.432, -5.103, 14.825], [-2.9, 2.725, 14.954], [-5.75, -5.606, 14.988], [-3.757, -0.021, 14.886], [-4.762, -2.768, 15.059], [-9.924, -2.93, 15.16], [-7.231, -0.535, 15.319], [-3.088, -3.289, 15.345], [-8.196, -3.343, 15.44], [-1.185, 2.255, 15.471], [-2.956, 1.191, 15.964], [-9.94, -4.435, 16.063], [-3.864, -1.498, 15.937], [-9.023, -1.598, 16.013], [-4.861, -4.324, 15.986], [-1.265, 0.668, 16.274], [-8.231, -4.841, 16.394], [-2.188, -2.001, 16.238], [-7.293, -2.038, 16.264], [-6.328, 0.719, 16.285], [-4.582, 0.196, 16.445], [-3.697, 2.954, 16.597], [-5.607, -2.543, 16.616], [-10.748, -2.558, 16.669], [-6.536, -5.333, 16.646], [-8.339, -6.378, 17.304], [-7.362, -3.554, 17.292], [-1.318, -0.814, 17.25], [-6.44, -0.842, 17.232], [-5.452, 2.058, 17.204], [-6.636, -6.843, 17.605], [-5.683, -4.065, 17.58], [-2.824, 4.195, 17.587], [-4.728, -1.262, 17.545], [-3.805, 1.437, 17.547], [-2.083, 0.95, 17.887], [-9.1, -4.581, 17.941], [-3.033, -1.79, 17.861], [-8.129, -1.82, 17.886], [-7.216, 0.961, 17.88], [-5.754, -5.584, 18.549], [-4.799, -2.796, 18.521], [-9.897, -2.843, 18.547], [-3.777, -0.078, 18.537], [-2.888, 2.67, 18.538], [-5.365, 0.489, 17.928], [-7.247, -0.557, 18.852], [-3.104, -3.321, 18.823], [-8.196, -3.32, 18.87], [-2.135, -0.571, 18.839], [-1.19, 2.186, 18.877], [-7.464, -6.592, 19.191], [-6.503, -3.83, 19.179], [-3.634, 4.458, 19.169], [-5.552, -1.088, 19.164], [-4.58, 1.738, 19.179], [-6.36, 0.688, 19.808], [-2.206, -2.083, 19.788], [-7.301, -2.078, 19.815], [-1.246, 0.662, 19.806], [-8.258, -4.849, 19.821], [-4.662, 0.193, 20.108], [-3.706, 2.958, 20.143], [-5.617, -2.578, 20.13], [-10.718, -2.593, 20.128], [-6.573, -5.342, 20.154], [-8.068, -0.34, 20.448], [-3.921, -3.088, 20.423], [-9.022, -3.086, 20.456], [-2.959, -0.314, 20.422], [-2.013, 2.446, 20.452]]}, "structure_relaxed_in_r2scan": {"lattice_angstrom": [[-3.188, 5.523, 0.0], [-7.971, -8.284, 0.0], [-0.003, 2.969, 35.184]], "species": ["H", "H", "H", "H", "H", "V", "V", "V", "V", "V", "H", "H", "H", "H", "H", "H", "H", "H", "H", "H", "V", "V", "V", "V", "V", "H", "H", "H", "H", "H", "H", "H", "H", "H", "H", "V", "V", "V", "V", "V", "H", "H", "H", "H", "H", "V", "N", "N", "N", "N", "N", "N", "Ga", "Ga", "Ga", "Ga", "Ga", "N", "Ga", "N", "Ga", "Ga", "N", "N", "N", "N", "N", "Ga", "Ga", "Ga", "Ga", "Ga", "Ga", "Ga", "Ga", "N", "N", "N", "N", "N", "N", "N", "N", "Ga", "Ga", "Ga", "Ga", "Ga", "Ga", "Ga", "Ga", "N", "N", "N", "N", "N", "N", "N", "N", "Ga", "Ga", "Ga", "Ga", "Ga", "Ga", "Ga", "Ga", "N", "N", "N", "N", "N", "N", "N", "N", "Ga", "Ga", "Ga", "Ga", "Ga", "Ga", "Ga", "Ga", "N", "N", "N", "N", "N", "N", "N", "N", "Ga", "Ga", "Ga", "Ga", "Ga", "Ga", "Ga", "Ga", "N", "N", "N", "N", "N", "N", "N", "N", "Ga", "Ga", "Ga", "Ga", "Ga", "Ga", "Ga", "Ga", "N", "N", "N", "N", "N", "N", "N", "N", "Ga", "Ga", "Ga", "Ga", "Ga", "Ga", "Ga", "Ga", "N", "N", "N", "N", "N", "N", "N", "N", "H", "H", "V", "H", "V", "V", "H", "H", "V", "V", "V", "H", "H", "H", "H", "H", "H", "H", "H", "H", "V", "H", "V", "H", "V", "H", "H", "H", "H", "H", "H", "V", "V", "V", "V", "V", "H", "H", "H", "H", "H", "H", "H", "H", "H", "V", "V", "V", "V", "V", "H", "H", "H", "H", "H", "H", "H", "H", "H", "H", "V", "V", "V", "V", "V", "H", "H", "H", "H", "H", "H", "H", "H", "H", "H", "H", "V", "V", "V", "V", "V", "H", "H", "H", "H", "H", "H", "H", "H", "H", "H", "V", "V", "V", "V", "V", "H", "H", "H", "H", "H"], "cartesian_positions_angstrom": [[-4.725, -4.217, -14.148], [-3.79, -1.454, -14.123], [-2.84, 1.298, -14.063], [-9.842, -4.24, -14.084], [-8.89, -1.474, -14.072], [-6.222, 0.827, -13.795], [-7.192, -1.954, -13.764], [-2.093, -1.952, -13.759], [-1.134, 0.784, -13.764], [-8.134, -4.741, -13.783], [-5.498, -2.42, -13.532], [-4.545, 0.372, -13.483], [-3.62, 3.049, -13.465], [-6.464, -5.25, -13.465], [-7.411, -7.997, -13.469], [-6.372, -0.67, -12.827], [-5.416, 2.074, -12.752], [-7.31, -3.459, -12.775], [-1.263, -0.725, -12.718], [-8.199, -6.235, -12.782], [-5.604, -3.947, -12.585], [-4.687, -1.142, -12.566], [-3.712, 1.585, -12.45], [-2.762, 4.284, -12.501], [-6.507, -6.757, -12.464], [-7.082, 1.096, -12.29], [-3.021, -1.722, -12.278], [-2.017, 1.092, -12.241], [-9.017, -4.499, -12.267], [-7.989, -1.654, -12.166], [-4.794, -2.657, -11.604], [-5.67, -5.428, -11.567], [-3.834, 0.104, -11.493], [-2.8, 2.817, -11.427], [-9.629, -2.814, -11.626], [-2.181, -0.515, -11.151], [-8.904, -5.91, -11.096], [-3.068, -3.264, -11.08], [-7.063, -0.412, -11.16], [-7.854, -3.061, -10.97], [-5.366, -0.792, -11.008], [-4.54, 1.771, -10.855], [-6.271, -3.799, -11.0], [-3.204, 3.939, -9.69], [-7.16, -6.489, -10.803], [-7.626, -8.174, -10.38], [-1.397, 0.841, -10.011], [-2.829, -1.767, -10.009], [-7.011, 1.035, -9.947], [-8.374, -4.557, -9.992], [-7.058, -1.845, -9.931], [-11.202, -2.733, -7.382], [-4.7, -4.59, -8.196], [-3.176, -1.82, -8.14], [-7.981, -4.607, -8.101], [-6.438, -1.876, -8.106], [-1.59, 0.951, -8.08], [-6.323, -5.521, -7.592], [-9.545, -1.902, -8.262], [-4.777, -2.744, -7.541], [-3.164, 3.752, -8.07], [-4.821, 0.938, -7.885], [-4.772, 2.784, -7.465], [-3.204, 0.022, -7.496], [-6.369, -0.041, -7.427], [-9.584, -5.514, -7.442], [-7.984, -2.796, -7.406], [-7.984, -2.777, -5.494], [-6.392, -0.022, -5.473], [-4.776, 2.782, -5.486], [-6.363, -5.531, -5.584], [-4.79, -2.766, -5.552], [-3.184, 0.002, -5.498], [-9.566, -5.52, -5.496], [0.003, 0.02, -5.473], [-9.559, -1.825, -4.866], [-4.788, -4.599, -4.892], [-3.198, -1.84, -4.89], [-7.957, -4.626, -4.879], [-6.373, -1.858, -4.868], [-4.786, 0.925, -4.884], [-3.187, 3.688, -4.859], [-1.61, 0.925, -4.859], [-9.565, -1.841, -2.917], [-4.783, -4.602, -2.917], [-3.188, -1.841, -2.917], [-7.971, -4.602, -2.917], [-6.377, -1.841, -2.917], [-4.783, 0.92, -2.917], [-3.188, 3.682, -2.917], [-1.594, 0.92, -2.917], [-7.971, -2.761, -2.277], [-6.377, 0.0, -2.277], [-4.783, 2.761, -2.277], [-6.377, -5.522, -2.277], [-4.783, -2.761, -2.277], [-3.188, 0.0, -2.277], [-9.565, -5.522, -2.277], [0.0, 0.0, -2.277], [-7.971, -2.761, -0.32], [-6.377, 0.0, -0.32], [-4.783, 2.761, -0.32], [-6.377, -5.522, -0.32], [-4.783, -2.761, -0.32], [-3.188, 0.0, -0.32], [-9.565, -5.522, -0.32], [0.0, 0.0, -0.32], [-9.565, -1.841, 0.32], [-4.783, -4.602, 0.32], [-3.188, -1.841, 0.32], [-7.971, -4.602, 0.32], [-6.377, -1.841, 0.32], [-4.783, 0.92, 0.32], [-3.188, 3.682, 0.32], [-1.594, 0.92, 0.32], [-9.565, -1.841, 2.277], [-4.783, -4.602, 2.277], [-3.188, -1.841, 2.277], [-7.971, -4.602, 2.277], [-6.377, -1.841, 2.277], [-4.783, 0.92, 2.277], [-3.188, 3.682, 2.277], [-1.594, 0.92, 2.277], [-7.971, -2.761, 2.917], [-6.377, 0.0, 2.917], [-4.783, 2.761, 2.917], [-6.377, -5.522, 2.917], [-4.783, -2.761, 2.917], [-3.188, 0.0, 2.917], [-9.565, -5.522, 2.917], [0.0, 0.0, 2.917], [-7.971, -2.756, 4.875], [-6.377, 0.001, 4.88], [-4.786, 2.754, 4.867], [-6.377, -5.524, 4.868], [-4.783, -2.767, 4.883], [-3.197, -0.012, 4.874], [-9.565, -5.529, 4.876], [0.005, -0.006, 4.867], [-9.569, -1.837, 5.514], [-4.788, -4.61, 5.515], [-3.182, -1.851, 5.519], [-7.967, -4.599, 5.495], [-6.375, -1.839, 5.509], [-4.781, 0.922, 5.522], [-3.196, 3.676, 5.493], [-1.596, 0.901, 5.482], [-1.598, 0.874, 7.427], [-3.204, 3.666, 7.443], [-7.96, -4.592, 7.447], [-6.371, -1.829, 7.47], [-4.794, -4.618, 7.479], [-9.568, -1.823, 7.477], [-4.781, 0.931, 7.491], [-3.167, -1.863, 7.484], [-1.595, 2.729, 7.973], [-4.777, -2.771, 8.072], [-7.974, -2.75, 8.084], [-3.181, 5.503, 8.086], [-6.376, 0.011, 8.108], [-3.194, -0.018, 8.104], [-6.396, -5.513, 8.16], [-4.76, 2.76, 8.186], [-1.585, 2.707, 9.868], [-4.758, -2.784, 10.018], [-7.976, -2.765, 10.048], [-11.128, -2.83, 10.038], [-6.373, 0.018, 10.084], [-3.235, -0.047, 10.069], [-6.469, -5.458, 10.169], [-4.71, 2.763, 10.23], [-1.595, 0.87, 10.501], [-6.358, -1.851, 10.608], [-8.136, -4.578, 10.658], [-9.582, -1.825, 10.706], [-4.799, -4.606, 10.72], [-3.195, -1.866, 10.729], [-3.023, 3.652, 10.747], [-4.761, 0.899, 10.797], [-1.577, 0.965, 11.517], [-4.811, -2.832, 12.284], [-9.651, -4.389, 12.326], [-8.258, -7.579, 12.713], [-6.081, -1.622, 12.513], [-9.546, -1.982, 12.625], [-7.72, -2.41, 12.617], [-1.68, -1.591, 12.56], [-3.48, -1.86, 12.75], [-4.392, -4.516, 12.656], [-5.182, 0.497, 12.756], [-8.015, -4.895, 12.941], [-6.174, 1.979, 12.889], [-6.586, -0.192, 13.462], [-8.489, -0.458, 13.279], [-2.009, 2.433, 13.337], [-2.796, -0.252, 13.333], [-9.04, -3.285, 13.664], [-4.735, -1.18, 13.828], [-2.703, 4.145, 13.858], [-8.376, -6.351, 13.969], [-3.781, 1.524, 13.933], [-7.292, -3.491, 13.949], [-5.567, -4.055, 13.994], [-1.058, -0.65, 13.859], [-6.72, -6.842, 14.246], [-1.732, 0.789, 14.549], [-6.495, -2.025, 14.511], [-5.369, 0.537, 14.692], [-4.617, 3.294, 14.61], [-7.463, -5.047, 14.832], [-2.921, 2.823, 14.982], [-5.78, -5.522, 14.997], [-3.694, 0.004, 14.896], [-4.873, -2.743, 15.008], [-9.904, -2.822, 15.162], [-7.264, -0.474, 15.362], [-3.144, -3.27, 15.265], [-8.201, -3.272, 15.442], [-1.207, 2.354, 15.484], [-2.968, 1.261, 15.981], [-9.963, -4.333, 16.052], [-3.934, -1.474, 15.897], [-9.043, -1.506, 16.029], [-4.893, -4.258, 15.993], [-1.26, 0.77, 16.285], [-8.25, -4.76, 16.437], [-2.23, -1.969, 16.195], [-7.355, -2.001, 16.328], [-6.358, 0.771, 16.337], [-4.601, 0.265, 16.442], [-3.744, 3.011, 16.585], [-5.653, -2.473, 16.596], [-10.762, -2.487, 16.665], [-6.558, -5.266, 16.649], [-8.366, -6.301, 17.318], [-7.403, -3.482, 17.323], [-1.357, -0.755, 17.193], [-6.468, -0.79, 17.214], [-5.478, 2.104, 17.151], [-6.667, -6.772, 17.624], [-5.733, -3.996, 17.601], [-2.856, 4.258, 17.574], [-4.746, -1.199, 17.505], [-3.84, 1.476, 17.544], [-2.104, 1.032, 17.881], [-9.134, -4.5, 17.964], [-3.045, -1.735, 17.814], [-8.157, -1.742, 17.917], [-7.27, 1.044, 17.861], [-5.767, -5.517, 18.556], [-4.817, -2.723, 18.514], [-9.932, -2.778, 18.554], [-3.793, -0.027, 18.516], [-2.921, 2.731, 18.533], [-5.493, 0.552, 18.095], [-7.242, -0.482, 18.828], [-3.109, -3.271, 18.786], [-8.229, -3.251, 18.904], [-2.146, -0.507, 18.802], [-1.209, 2.266, 18.902], [-7.484, -6.516, 19.203], [-6.527, -3.749, 19.198], [-3.654, 4.531, 19.162], [-5.553, -1.037, 19.157], [-4.586, 1.825, 19.168], [-6.398, 0.772, 19.831], [-2.239, -2.013, 19.771], [-7.316, -1.997, 19.807], [-1.285, 0.732, 19.817], [-8.279, -4.778, 19.841], [-4.678, 0.27, 20.083], [-3.736, 3.034, 20.138], [-5.633, -2.506, 20.145], [-10.748, -2.518, 20.136], [-6.585, -5.269, 20.149], [-8.068, -0.244, 20.441], [-3.916, -2.999, 20.412], [-9.049, -3.014, 20.47], [-2.964, -0.222, 20.406], [-2.039, 2.527, 20.467]]}}], "notes_on_the_results": {"notes": ["in cell 1 the two interfaces together hold much more N than the semiconductor's formula gives, as the search could add and remove atoms; a real contact with less N to draw on could have another barrier", "at electron barriers under 0.29 eV the Fermi level is inside r²SCAN's own conduction band, whose electrons may hold the barrier up", "the search could add or remove atoms at the chemical potentials given, as if from a reservoir, and the interface energy includes what that gained; had the two crystals been their only source, with pure elements left over, the same cells would give 1.88 J/m², or less if those elements reacted in turn"]}, "run_times": ["structure search with the learned potential PET-MAD, 7 runs (112 to 280 atoms): 937 to 3,625 s each on 16 vCPUs (AMD EPYC).", "r²SCAN relaxation in our DFT code, 2 runs (254 to 280 atoms): 234 to 638 s each on 16 vCPUs (Intel Xeon).", "r²SCAN single point in our DFT code (254 atoms): 1,809 s on 16 vCPUs (Intel Xeon).", "r²SCAN single point in our DFT code (280 atoms): 509 s on 16 vCPUs (Intel Xeon)."]}